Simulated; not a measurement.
{"formula": "SrAg6Zn2", "space_group": "P4/mmm", "property": "electric field gradients and quadrupole couplings", "method": {"name": "r²SCAN", "program": "dft", "known_error": "In our tests on 74 crystals, 83 quadrupole couplings of various elements lay typically 10% from the measured ones, and within 25% four times in five, though small ones can be far off."}, "notes": ["The gradients are for atoms at rest. Vzz is the tensor's principal value of largest size. A coupling is the size of eQVzz/h, for the isotope's tabulated quadrupole moment Q (Stone, IAEA, INDC(NDS)-0833, 2021). A site's number counts its element's sites in the structure's order."], "caution": "Some of these results are doubtful; see the notes after them.", "structure": {"cell": {"a": 4.269, "c": 9.583}, "sites": [["Sr", "1a", 0, 0, 0], ["Ag", "1b", 0, 0, 0.5], ["Ag", "1d", 0.5, 0.5, 0.5], ["Ag", "4i", 0, 0.5, 0.2964], ["Zn", "2h", 0.5, 0.5, 0.1331]], "relaxed_in": "r²SCAN", "starting_structure": "a calculated one from the Alexandria database"}, "values": {"sites": {"Sr": {"Vzz_1e21_V_per_m2": 0.15, "asymmetry": 0.0, "isotope": "87Sr", "quadrupole_coupling_size_MHz": 1.12, "highest_NQR_line_MHz": 0.186}, "Ag1": {"Vzz_1e21_V_per_m2": 1.07, "asymmetry": 0.0}, "Ag2": {"Vzz_1e21_V_per_m2": 0.41, "asymmetry": 0.0}, "Ag3": {"Vzz_1e21_V_per_m2": 1.57, "asymmetry": 0.43}, "Zn": {"Vzz_1e21_V_per_m2": -3.45, "asymmetry": 0.0, "Vzz_axis": "along c (towards a neighbouring Zn)", "isotope": "67Zn", "quadrupole_coupling_size_MHz": 10.2, "highest_NQR_line_MHz": 3.05}}}, "ground_state": {"method": "r²SCAN", "program": "dft", "energy_above_hull_meV_per_atom": 46, "magnetic_order": "none"}, "notes_on_the_results": {"notes": ["At Sr, Ag1, Ag2 and Ag3, a coarser mesh of k-points may change the gradient by up to a quarter, or by 0.04 × 10²¹ V/m² where it is small."]}, "run_times": {"this_property": ["r²SCAN single point with electric field gradients (9 atoms, 2,352 k-points): 12 s on 16 vCPUs (AMD EPYC).", "r²SCAN single point with electric field gradients (9 atoms, 1,152 k-points): 34 s on 4 vCPUs (AMD EPYC).", "Together these used 5.5 vCPU-minutes."]}}